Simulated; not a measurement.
{"formula": "Ti3MoZn2", "space_group": "P4/mmm", "property": "relaxed structure and formation energy", "method": {"name": "r²SCAN", "program": "dft", "known_error": "On alloys and other crystals with few anions or none in our tests, it missed measured formation enthalpies by 0.05 eV per atom and volumes by 1.5% on average. Its competing phases and elements may have used any of our builds. Put on one zero, their energies agreed within 0.13 meV per atom in nine of ten, but about one magnetic run in fifty ended in another state."}, "notes": ["A learned potential took the relaxation's first steps, and DFT finished it. No distortion of lower symmetry was looked for, except any that an order of spins or orbitals brings, so the crystal may be unstable against one.", "The hull is built from a list of measured and predicted phases of these elements, in the same method. Most of those were relaxed by a learned potential and then loosely by DFT, which in a few left the potential's cell as it was.", "In our tests the cohesive energies of 22 transition metals missed by 0.4 eV per atom on average, and a compound carries its elements' errors in proportion.", "The states at the Fermi level are averaged over about 0.1 eV.", "A label such as Ti1 counts that element's sites, in the structure's order.", "The formation energy is relative to ω-Ti (lower in r²SCAN than its usual form), bcc Mo and hcp Zn.", "r²SCAN can give a metal moments that are too large, or that the real one lacks, and can choose the wrong order."], "caution": "Some of these results are doubtful; see the notes after them.", "values": {"formation_energy_eV_per_atom": -0.218, "energy_above_hull_meV_per_atom": 12, "cohesive_energy_eV_per_atom": 3.99, "band_gap_eV": 0.0, "states_at_fermi_level_per_eV_per_atom": 0.81, "unenhanced_sommerfeld_coefficient_mJ_per_K2_per_mol_of_atoms": 1.91, "density_g_per_cm3": 6.56, "volume_Å3_per_atom": 15.61, "magnetic_order": "antiferromagnetic", "kind_of_order_is_decided_in_this_method": true, "net_moment_μB_per_formula_unit": 0.0, "dimensions_of_bonding": 3, "is_polar": false, "nearest_neighbours_Å": {"Ti–Mo": 2.69, "Ti–Zn": 2.75}, "neighbours": {"Ti1": "8 Zn at 2.75 Å and 6 Ti (2 at 3.12 and 4 at 3.19 Å)", "Ti2": "4 Mo at 2.69 Å, 4 Zn at 2.75 Å and 6 Ti (1 at 2.93, 1 at 3.12 and 4 at 3.19 Å)", "Mo": "8 Ti at 2.69 Å, 2 Zn at 3.03 Å and 4 Mo at 3.19 Å", "Zn": "8 Ti at 2.75 Å, 1 Mo at 3.03 Å and 5 Zn (1 at 3.13 and 4 at 3.19 Å)"}, "lowest_mixture_of_other_formulas": [{"formula": "Ti2MoZn", "space_group": "P4/mmm", "share_of_atoms": 0.667, "formation_energy_eV_per_atom": -0.214, "structure_is_from": "OQMD"}, {"formula": "TiZn", "space_group": "P4/mmm", "share_of_atoms": 0.333, "formation_energy_eV_per_atom": -0.263, "structure_is_by_analogy": true}], "energy_above_that_mixture_meV_per_atom": 12}, "structure": {"cell": {"a": 3.194, "c": 9.179}, "sites": [["Ti", "1a", 0, 0, 0], ["Ti", "2g", 0, 0, 0.3404], ["Mo", "1d", 0.5, 0.5, 0.5], ["Zn", "2h", 0.5, 0.5, 0.1704]], "relaxed_in": "r²SCAN", "before_relaxation": {"source": "a calculated one from the Alexandria database", "space_group": "P4/mmm", "cell": {"a": 3.222, "c": 9.138}, "sites": [["Ti", "1a", 0, 0, 0], ["Ti", "2g", 0, 0, 0.3412], ["Mo", "1d", 0.5, 0.5, 0.5], ["Zn", "2h", 0.5, 0.5, 0.1679]]}}, "notes_on_the_results": {"notes": ["Another structure of this formula, one built by analogy with a form of Hf₃MoZn₂, in space group Cmmm, lies 10 meV per atom below the crystal. That structure has a formation energy of −0.228 eV per atom and 15.5 Å³ per atom, and is listed with 12 atoms in its primitive cell. On its own mesh of k-points, that structure's gap is zero in r²SCAN.", "The relaxed crystal is itself among the listed phases, one from Alexandria.", "In its magnetic order, a distortion strains the crystal by up to 0.6%, which is averaged out in the structure that is given."]}, "run_times": {"relaxation_and_ground_state": ["The learned potential PET-MAD, first guess at the structure, which DFT may not use (6 atoms): 12 s on 4 vCPUs (AMD EPYC).", "r²SCAN single point, 15 runs: from 7 s (6 atoms, 324 k-points, light settings) to 26 s (12 atoms, 192 k-points, spin-polarised, light settings) on 4 vCPUs (AMD EPYC), summing to 3.5 min.", "r²SCAN single point (12 atoms, 486 k-points, spin-polarised): 28 s on 16 vCPUs (AMD EPYC).", "r²SCAN relaxation (6 atoms, 384 k-points, 5 steps): 15 s on 4 vCPUs (AMD EPYC).", "r²SCAN relaxation, 2 runs (spin-polarised): 11 s (6 atoms, 384 k-points, 5 steps) and 23 s (12 atoms, 192 k-points, 6 steps) on 16 vCPUs (AMD EPYC).", "r²SCAN single point with band energies (12 atoms, 486 k-points, bands at 221 k-points, spin-polarised): 32 s on 16 vCPUs (AMD EPYC).", "Together these used 41 vCPU-minutes."]}}